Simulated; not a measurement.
{"formula": "AgCuZnSnSe4", "space_group": "I-4", "property": "Seebeck coefficient against doping and temperature", "of": {"carriers": "holes"}, "method": {"name": "Boltzmann equation at a constant relaxation time, on r²SCAN's bands with spin–orbit coupling and without rVV10", "program": "The DFT code and BoltzTraP2 26.3.1", "known_error": "In our tests on six undoped semimetals at 300 K, it had the wrong sign in four, and missed the measured coefficients by 9 to 177 μV/K. In later tests with the DFT code on ScAs and WSi₂, whose bands overlap by over 1 eV, it had the right signs, and missed their small coefficients by up to 7 μV/K. In our tests on 18 doped crystals with gaps under 1 eV in r²SCAN, it missed 76 measured coefficients by 24 μV/K in the median, and nine in ten by under 100."}, "notes": ["BoltzTraP2 interpolated the bands from 198 k-points that symmetry leaves distinct, and misses further points near the edges by about 1 meV.", "The undoped values hang on the gap, and the coefficient above all on the assumption that electrons and holes have the same relaxation time.", "Each mass is that of one parabolic band with as many holes and the same conductivity or Seebeck coefficient. Those are of the holes alone, and count the undoped crystal's own among them.", "The values without an axis are for grains of all orientations side by side.", "While one sign of carrier conducts, the coefficient depends on how the relaxation time changes with energy, and not on its length. The second set of values has scattering in proportion to the density of states, which in doped crystals missed measurements by more, nearly always falling short, and sometimes had the wrong sign.", "Doping only moves the Fermi level in the static crystal's bands, which is crude at 10²¹ per cm³. Phonon drag and polarons are left out, and whether the crystal can be so doped or so heated isn't calculated.", "The remaining notes are on the crystal's structure and ground state.", "r²SCAN+rVV10 puts Cu's and Ag's filled d levels too high, so such a compound's gap is typically 0.6 to 1.1 eV too narrow, and can close."], "caution": "Some of these results are doubtful; see the notes after them.", "values": {"net_doping_per_cm3": [1e+18, 1e+19, 1e+20, 1e+21], "seebeck_coefficient_microvolt_per_K": {"300 K": [132, 294, 153, 66], "600 K": [-81, 147, 255, 119], "900 K": [-82, -16, 269, 157]}, "seebeck_coefficient_with_scattering_by_density_of_states_microvolt_per_K": {"300 K": [-233, -108, 60, 28], "600 K": [-79, -140, -135, 44], "900 K": [-50, -69, -152, 1]}, "seebeck_coefficient_by_axis_microvolt_per_K": {"a": {"300 K": [128, 308, 155, 68], "600 K": [-85, 147, 258, 121], "900 K": [-93, -25, 270, 158]}, "c": {"300 K": [138, 274, 151, 63], "600 K": [-74, 147, 249, 116], "900 K": [-61, 3, 267, 154]}}, "conductivity_over_relaxation_time_1e18_per_ohm_m_s": {"300 K": [0.073, 0.38, 3.3, 28], "600 K": [0.71, 0.59, 3.1, 27], "900 K": [1.9, 1.6, 3.1, 25]}, "conductivity_over_relaxation_time_by_axis_1e18_per_ohm_m_s": {"a": {"300 K": [0.067, 0.34, 3.2, 28], "600 K": [0.69, 0.57, 3.0, 27], "900 K": [1.9, 1.6, 3.0, 25]}, "c": {"300 K": [0.086, 0.44, 3.5, 29], "600 K": [0.74, 0.63, 3.2, 28], "900 K": [1.8, 1.6, 3.2, 25]}}, "undoped_seebeck_coefficient_microvolt_per_K": {"300 K": -157, "600 K": -99, "900 K": -88}, "undoped_seebeck_coefficient_with_scattering_by_density_of_states_microvolt_per_K": {"300 K": -138, "600 K": -70, "900 K": -48}, "undoped_seebeck_coefficient_by_axis_microvolt_per_K": {"a": {"300 K": -162, "600 K": -103, "900 K": -99}, "c": {"300 K": -149, "600 K": -91, "900 K": -67}}, "undoped_conductivity_over_relaxation_time_1e18_per_ohm_m_s": {"300 K": 0.12, "600 K": 0.77, "900 K": 1.9}, "undoped_conductivity_over_relaxation_time_by_axis_1e18_per_ohm_m_s": {"a": {"300 K": 0.12, "600 K": 0.76, "900 K": 1.9}, "c": {"300 K": 0.14, "600 K": 0.81, "900 K": 1.9}}, "undoped_carriers_of_each_sign_per_cm3": {"300 K": 2.3e+17, "600 K": 2.5e+18, "900 K": 1e+19}, "fermi_level_below_the_valence_band_top_eV": {"300 K": [-0.07, -0.01, 0.07, 0.23], "600 K": [-0.17, -0.1, 0.03, 0.21], "900 K": [-0.23, -0.19, -0.05, 0.18]}, "conductivity_mass_in_electron_masses": {"300 K": [0.73, 0.76, 0.86, 0.99], "600 K": [0.89, 0.9, 0.93, 1.0], "900 K": [1.0, 1.0, 1.0, 1.1]}, "seebeck_mass_in_electron_masses": {"300 K": [0.97, 1.0, 1.4, 2.3], "600 K": [1.6, 1.6, 1.7, 2.2], "900 K": [1.9, 1.9, 2.0, 2.2]}, "highest_power_factor_over_relaxation_time_1e10_W_per_m_K2_s": {"300 K": 13, "600 K": 39, "900 K": 61}, "doping_at_that_power_factor_per_cm3": {"300 K": 9e+20, "600 K": 1e+21, "900 K": 1e+21}, "seebeck_coefficient_at_that_power_factor_microvolt_per_K": {"300 K": 70, "600 K": 119, "900 K": 157}, "with_a_coefficient_of_at_least_100_microvolt_per_K": {"highest_power_factor_over_relaxation_time_1e10_W_per_m_K2_s": {"300 K": 10}, "doping_at_that_power_factor_per_cm3": {"300 K": 3e+20}, "seebeck_coefficient_at_that_power_factor_microvolt_per_K": {"300 K": 101}}, "gap_of_these_bands_eV": 0.1}, "structure": {"cell": {"a": 5.804, "c": 11.531}, "sites": [["Ag", "2a", 0, 0, 0], ["Cu", "2c", 0, 0.5, 0.25], ["Zn", "2b", 0, 0, 0.5], ["Sn", "2d", 0, 0.5, 0.75], ["Se", "8g", 0.2257, 0.2497, 0.3727]], "relaxed_in": "r²SCAN+rVV10", "starting_structure": "a calculated one from the Open Quantum Materials Database"}, "ground_state": {"method": "r²SCAN+rVV10", "program": "dft", "energy_above_hull_meV_per_atom": 21, "magnetic_order": "none"}, "notes_on_the_results": {"notes": ["The undoped crystal's own electrons and holes change the coefficient by 10 μV/K or more up to 10¹⁸ per cm³ at 300 K, up to 10¹⁹ at 600 K and up to 10²⁰ at 900 K, and the second set's often at heavier doping and lower temperature too. Those values, of which some even have their sign reversed, hang on the gap, and on giving electrons and holes the same relaxation time. r²SCAN usually makes a gap too narrow. HSE06 gives these bands a gap of 0.75 eV.", "The bands have a gap of 0.10 eV, against a gap of 0.13 eV without spin–orbit coupling. A narrow gap or an overlap can change much with the method, and these results with it.", "Within 0.3 eV of their top, the valence bands have maxima at Γ (one valley), at Γ (one valley, 0.06 eV lower) and at Γ (one valley, 0.20 eV lower).", "The highest power factor is sought among the dopings of 10¹⁷ to 10²¹ per cm³ that give the coefficient the carriers' own sign, and leave the Fermi level within 0.5 eV of the gap. At 600 and 900 K it is still rising at one of those limits. At 300 K its coefficient is under 100 μV/K in size, so the carriers' own conduction of heat would leave a poor thermoelectric."]}, "run_times": {"this_property": ["r²SCAN single point, 2 runs (8 atoms): 15 s (200 k-points) and 30 s (4×4×4 k-mesh) on 4 vCPUs.", "r²SCAN single point with band energies, 3 runs (8 atoms, 128 k-points): from 12 s (bands at 3 k-points) to 27 s (bands at 97 k-points) on 4 vCPUs (Intel Xeon 6975P-C), summing to 53 s.", "r²SCAN+SOC single point with band energies, 4 runs (8 atoms, 5×5×5 k-mesh): from 19 s (bands at 15 k-points) to 48 s (bands at 120 k-points) on 16 vCPUs (AMD EPYC), summing to 2.0 min.", "BoltzTraP2, band interpolation and Boltzmann transport (8 atoms, 12 bands, 198 irreducible k-points): 11 s on 4 vCPUs (AMD EPYC).", "BoltzTraP2, band interpolation and search for valleys (8 atoms, 12 bands, 198 irreducible k-points): 10 s on 4 vCPUs (AMD EPYC).", "Together these used 40 vCPU-minutes."]}}